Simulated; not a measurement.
{"formula": "Cs3Hf2P5S18", "space_group": "Cc", "property": "band gap", "method": {"name": "HSE06, without phonons or spin–orbit coupling, but for the values that name the coupling", "program": "dft", "known_error": "In our tests on 150 semiconductors to which it gave 1 to 4 eV, HSE06 missed the measured gap by 0.3 eV on average, and was up to about 1 eV too narrow in ionic ones."}, "notes": ["The change that spin–orbit coupling makes to the gap is from HSE06 made self-consistent with it.", "Coordinates of k are in the reciprocal axes of the conventional cell."], "structure": {"cell": {"a": 9.333, "b": 9.864, "c": 34.042, "beta": 94.36}, "sites": [["Cs", "4a", 0, 0.0998, 0], ["Cs", "4a", 0.0085, 0.3945, 0.2047], ["Cs", "4a", 0.4216, 0.1388, 0.8903], ["Hf", "4a", 0.0631, 0.0855, 0.7903], ["Hf", "4a", 0.4558, 0.2942, 0.0994], ["P", "4a", 0.0288, 0.2447, 0.8744], ["P", "4a", 0.0376, 0.1473, 0.6944], ["P", "4a", 0.0935, 0.2763, 0.515], ["P", "4a", 0.1637, 0.4666, 0.0804], ["P", "4a", 0.2397, 0.1919, 0.3097], ["S", "4a", 0.0228, 0.1825, 0.304], ["S", "4a", 0.0342, 0.0416, 0.8652], ["S", "4a", 0.1038, 0.3209, 0.9252], ["S", "4a", 0.118, 0.3164, 0.8258], ["S", "4a", 0.1332, 0.4924, 0.5189], ["S", "4a", 0.1474, 0.2565, 0.7382], ["S", "4a", 0.1586, 0.1126, 0.648], ["S", "4a", 0.1619, 0.2241, 0.4638], ["S", "4a", 0.1664, 0.2634, 0.0872], ["S", "4a", 0.1904, 0.18, 0.5627], ["S", "4a", 0.2964, 0.3568, 0.2789], ["S", "4a", 0.301, 0.2059, 0.3708], ["S", "4a", 0.3181, 0.0117, 0.2909], ["S", "4a", 0.3616, 0.2536, 0.1697], ["S", "4a", 0.3617, 0.462, 0.5997], ["S", "4a", 0.3829, 0.2465, 0.0248], ["S", "4a", 0.4883, 0.4731, 0.7228], ["S", "4a", 0.4997, 0.0397, 0.1102]], "relaxed_in": "r²SCAN+rVV10", "starting_structure": "a measured one from the Crystallography Open Database"}, "values": {"band_gap_eV": 3.16, "gap_type": "indirect, but nearly direct", "valence_top_at": "zone-boundary point k = (0, 1, 0)", "conduction_bottom_at": "Γ", "least_direct_gap_eV": 3.18, "least_direct_gap_at": "zone-boundary point k = (0.5, 0.5, −0.5)", "band_gap_with_spin_orbit_eV": 3.16, "least_direct_gap_with_spin_orbit_eV": 3.18}, "ground_state": {"method": "r²SCAN+rVV10", "program": "dft", "energy_above_hull_meV_per_atom": 0, "band_gap_eV": 2.46, "band_gap_with_spin_orbit_eV": 2.46, "magnetic_order": "none"}, "run_times": {"this_property": ["HSE06 single point with band energies, 2 runs (56 atoms, 9 k-points): 78 s (bands at 2 k-points) and 2.0 min (bands at 3 k-points) on 32 vCPUs (AMD EPYC).", "HSE06+SOC single point with band energies (56 atoms, 9 k-points, bands at 2 k-points): 10 min on 32 vCPUs (AMD EPYC).", "Together these used 7.2 vCPU-hours."]}}